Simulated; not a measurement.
{"fragment": "AlH(CH3)", "formula": "AlCH4", "face": "IrAl(110)", "about": "Part of a network of reactions for the thermal atomic layer deposition of IrAl on itself. The slab was cut from the crystal at rev-vdW-DF2's lattice (a = 3.006 Å), and is 6.5 Å thick, with its lowest 50% of atoms held and Al and Ir outermost. In rev-vdW-DF2 it had the lowest surface energy, by only 1 to 3%, of 8 endings of 5 low-index faces that aren't polar, each in its smallest cell, at chemical potentials midway between those of the film's equilibria with its two neighbouring solids. In rev-vdW-DF2's tests of this slab with Cl, CO and an adatom, a finer k-mesh than the energies' moved an energy of adsorption by up to 0.04 eV (2.2%), a wider cell (where the site was the same) by 0.02 eV (1.0%), and more held layers by 0.08 eV (4.1%), where the percentages are of those energies' mean size.", "method": "Plane-wave PAW DFT. rev-vdW-DF2 made the structures and vibrations, from starts that learned potentials proposed, and r²SCAN+rVV10, optB88-vdW and RPBE are single points on those structures. optB88-vdW is close kin to rev-vdW-DF2, so their agreement shows little, and RPBE has no dispersion, so it binds large fragments too weakly. A star marks what is adsorbed. Each fragment is alone in its cell on a clean face, where a film that grows is crowded and rough. Energies are electronic, with no zero-point energy unless they say so. The slab is Al32Ir32, with its lowest 32 atoms held, in a cell of 1.02 nm² by 25 Å, with a dipole correction. Its k-mesh is 2×2 shifted for structures and 3×3 for energies, which are extrapolated from a Gaussian smearing of 0.2 eV. Each energy had a search for lower electronic states. rev-vdW-DF2's also tested for a magnet, and the other methods have spin only where it found one. Free molecules and solids were relaxed in rev-vdW-DF2 too, in cells and meshes of their own, and each method has one cutoff for them and the slab. Atoms count as bonded within 1.22 times the sum of their covalent radii plus 0.1 Å, and hollows of different stacking aren't told apart. Wavenumbers are with the slab held still, so by the reduced mass the stretch of a bond to one of its atoms is too low, by up to about half where that atom is much the lighter.", "search": "The learned potential PET-MAD relaxed 40 starts, which were made by docking it at random sites. It then tried 16 changes to the lowest. Another learned potential relaxed 96 more starts. DFT relaxed 6 of the proposed structures. Its state came from none of those searches' starts, but from a second search or a saddle's descent.", "known_errors": ["Against 9 binding energies of H, O and small molecules on Ru, Rh and Ir, derived from measurements, the mean absolute error was 0.33 eV (29% of the mean size) in rev-vdW-DF2, 0.49 (43%) in r²SCAN+rVV10, 0.33 (29%) in optB88-vdW and 0.29 (25%) in RPBE. In rev-vdW-DF2, all of them were too strong. RPBE's error is mostly that of NH₃ and two alkanes, which it binds too weakly or not at all. In rev-vdW-DF2, 7 differences between them of over 0.2 eV (0.61 on average) were 25% off, and 100% had the right sign. So rev-vdW-DF2 missed our pass mark (0.2 eV and 25%, with differences under 50% off and 85% right in sign). Trends between faces are barely tested. No measured case had a halogen, a precursor or a large ligand, or was on Mo or a compound.", "In all 26 whole reactions that were checked against tabulated enthalpies (of metal halides, carbonyls and RuO₄), all four methods put the way from the gaseous precursor to the film too far uphill, by a mean 1.6 to 1.9 eV a molecule (47% to 57% of the mean size). Their spread doesn't show this error, and how it's shared among the steps is unknown.", "A random 75 early fragments were searched again, about three times as hard and from another seed. In rev-vdW-DF2 that found a state over 0.1 eV lower (3% of a mean formation energy) in 6 of them, by at most 0.8 eV. The larger ones among them had had about 50 to 65 starts on PET-MAD, where later ones have 112."], "first_starts_that_became_something_else_on_PET-MAD": {"Al(CH3)* + H*": 28, "AlH* + CH3*": 1}, "formation_energy_eV": {"reaction": "Al(solid) + CH4(g) → AlH(CH3)*", "rev-vdW-DF2": -1.83, "r²SCAN+rVV10": -2.11, "optB88-vdW": -1.85, "RPBE": -1.44, "range": "0.67 eV, 37% of their mean size (0.28 eV without RPBE)", "signs": "agree"}, "in_rev-vdW-DF2": {"bonded": "Al to 2 Al and 2 Ir; H to 1 Ir", "bonds_to_the_slab_Å": {"Al1–Ir(s)": [2.4, 2.54], "Al1–Al(s)": [2.94, 2.94], "H6–Ir(s)": [1.64]}, "own_bonds_Å": {"Al1–C2": 1.95, "C2–H3": 1.1, "C2–H4": 1.1, "C2–H5": 1.1}, "bader_charge_e": 1.1, "bader_charges_e": {"Al1": 2.0, "C2": -0.74, "H3": 0.02, "H4": 0.02, "H5": 0.02, "H6": -0.21}, "work_function_eV": {"clean": 5.22, "with_it": 4.75}, "d_band_centre_of_the_bonded_atoms_when_clean_eV": -1.69, "largest_move_of_a_slab_atom_Å": 0.21, "wavenumbers_cm-1": "40 61 94 139 192 223 268 601 624 655 663 1175 1393 1396 1970 2935 3008 3026", "poses_and_their_eV_above_it_on_the_structures_mesh": [["Al to 2 Al and 2 Ir; H to 1 Ir", 0.0], ["Al to 2 Al and 2 Ir; H to 1 Al", 0.8], ["Al to 2 Al and 2 Ir; C to 1 Ir", 1.21]], "structure_Å": "Al1 0.00 0.00 1.84; C2 -0.05 -0.07 3.79; H3 0.35 -1.03 4.15; H4 -1.08 0.02 4.15; H5 0.55 0.74 4.23; H6 -1.21 -1.70 1.55; Al(s) -1.89 1.14 -0.10; Al(s) 1.71 -1.40 -0.10; Ir(s) 0.76 1.08 -0.16; Ir(s) -0.99 -1.40 -0.04"}, "notes_on_the_results": {"doubts": ["It is 0.80 eV higher in rev-vdW-DF2 in the lowest pose found with no bond past the usual limit."]}, "run_times": ["a search for a fragment's poses with the learned potential PET-MAD (70 atoms): 98 s on 16 vCPUs (AMD EPYC).", "relaxations with a learned potential, and not DFT (70 atoms): 11 s on one shared H100.", "rev-vdW-DF2 relaxation of a slab, 7 runs (64 to 70 atoms): 18 to 307 s each on 16 vCPUs (AMD EPYC, Intel Xeon).", "rev-vdW-DF2 single point on a slab, with a search for lower electronic states, 3 runs (64 to 70 atoms): 13 to 222 s each on 16 vCPUs (AMD EPYC).", "r²SCAN+rVV10 single point on a slab, with a search for lower electronic states, 2 runs (64 to 70 atoms): 79 to 123 s each on 16 vCPUs (AMD EPYC, Intel Xeon).", "optB88-vdW single point on a slab, with a search for lower electronic states, 2 runs (64 to 70 atoms): 30 to 42 s each on 16 vCPUs (AMD EPYC).", "RPBE single point on a slab, with a search for lower electronic states, 2 runs (64 to 70 atoms): 19 to 46 s each on 16 vCPUs (AMD EPYC, Intel Xeon).", "rev-vdW-DF2 force constants of an adsorbate by finite differences in the DFT code (70 atoms): 369 s on 16 vCPUs (AMD EPYC)."]}